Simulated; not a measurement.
{"formula": "Cs2UBr5Cl", "space_group": "I4mm", "property": "band gap", "method": {"name": "HSE06, without phonons or spin–orbit coupling", "program": "dft", "known_error": "We have no test on such magnets, and in our tests on four magnetic dioxides of actinides HSE06 missed the measured gap by 0.3 eV on average."}, "notes": ["The least direct gap is taken within one spin.", "HSE06's band edges were sought on its k-mesh, at points where the ground state's bands lie at or near their edges, and where its own levels pointed to a narrower gap. So a place that symmetry doesn't fix is usually taken from those bands, and is only rough.", "Spin–orbit coupling, which is left out, splits a partly filled f shell, and may change this gap markedly.", "Coordinates of k are in the reciprocal axes of the conventional cell.", "The remaining notes are on the crystal's structure and ground state.", "The ground state's moments on uranium are the spins alone, without the orbital moments that spin–orbit coupling brings. The real moments on uranium, and their order, may be quite different, or they may vanish.", "r²SCAN+U can choose the wrong magnetic order, or give one to a crystal that really has none."], "caution": "Some of these results are doubtful; see the notes after them.", "structure": {"cell": {"a": 7.931, "c": 11.054}, "sites": [["Cs", "4b", 0, 0.5, 0], ["U", "2a", 0, 0, 0.2484], ["Br", "2a", 0, 0, 0.5], ["Br", "8c", 0.249, 0.249, 0.2505], ["Cl", "2a", 0, 0, 0.0125]], "relaxed_in": "r²SCAN+U (U = 1 eV on uranium)", "starting_structure": "a calculated one from the Alexandria database"}, "values": {"band_gap_eV": 3.09, "gap_type": "indirect, but nearly direct", "valence_top_at": "zone-boundary point k = (0.5, 0, 0.5)", "conduction_bottom_at": "zone-boundary point k = (0, 0, 1)", "least_direct_gap_eV": 3.12, "least_direct_gap_at": "near k = (0.33, 0, 0.33)", "band_gap_with_spin_orbit_eV": null, "sizes_of_the_largest_moments_within_atomic_spheres_μB": {"U": 1.87}}, "ground_state": {"method": "r²SCAN+U", "program": "dft", "energy_above_hull_meV_per_atom": 2, "band_gap_eV": 1.73, "band_gap_with_spin_orbit_eV": 1.6, "magnetic_order": "ferromagnetic", "kind_of_order_is_decided_in_this_method": false}, "notes_on_the_results": {"notes": ["Both edges belong to the majority spin.", "HSE06's state is the lower of two that were found with the d or f orbitals filled differently, by 3 meV per atom.", "HSE06 with spin–orbit coupling isn't set up here for magnets. The change that the coupling makes in r²SCAN+U would leave a gap of 2.95 eV, but what it does to this partly filled shell there needn't hold in HSE06.", "The remaining notes are on the crystal's structure and ground state.", "The magnetic order is undecided, since the lowest states are too close to rank with confidence. The spins lie 7.9 Å or more apart and hardly couple, so they would be paramagnetic at all but the lowest temperatures.", "The gap depends on the order: in r²SCAN+U and on the same k-points, another state, with opposed spins and no net moment, has a gap that is 0.09 eV wider.", "An order of the f orbitals strains the crystal by up to 0.4% and shifts atoms by up to 0.08 Å, which is averaged out in the structure that is given."]}, "run_times": {"this_property": ["HSE06 single point with band energies, 2 runs (9 atoms, 3×3×3 k-mesh, bands at 7 k-points, spin-polarised): 13 to 75 min each on 16 vCPUs (Intel Xeon).", "PBEsol+U single point, 3 runs (9 atoms, 2×2×2 k-mesh, spin-polarised): 18 to 67 s each on 4 vCPUs (Intel Xeon), summing to 1.8 min.", "PBEsol+U search for the lowest filling of the orbitals (9 atoms, 2×2×2 k-mesh, spin-polarised, light settings): 2.8 min on 4 vCPUs (Intel Xeon).", "Together these used 24 vCPU-hours."]}}